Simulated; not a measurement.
{"formula": "Li3Tl2I5", "space_group": "C2/m", "property": "effective masses", "method": {"name": "r²SCAN+rVV10 without spin–orbit coupling or phonons, as the bare bands' conductivity masses, averaged over each edge's carriers at 300 K", "program": "The DFT code and BoltzTraP2 26.3.1", "known_error": "Without spin–orbit coupling, masses in compounds of Tl, Pb, Bi, Po or At can be far off, and in our tests on two lead chalcogenides were about four times the measured ones or more."}, "notes": ["A carrier's mass is the harmonic mean over directions.", "The distance to the next band is the least at one k-point, among the states within 0.1 eV of the edge.", "Spin–orbit coupling on its heavy atoms can change the masses markedly.", "Coordinates of k are in the reciprocal axes of the conventional cell.", "The remaining notes are on the crystal's structure and ground state.", "Without spin–orbit coupling, the gap in r²SCAN+rVV10 of a halide of Tl or Pb is typically about 10% too narrow.", "With spin–orbit coupling a gap in r²SCAN+rVV10 is usually too narrow, so it needn't be nearer the real one than the gap without."], "structure": {"cell": {"a": 15.277, "b": 4.511, "c": 10.929, "beta": 117.93}, "sites": [["Li", "2a", 0, 0, 0], ["Li", "4i", 0.4333, 0, 0.6915], ["Tl", "4i", 0.1757, 0, 0.7441], ["I", "2d", 0, 0.5, 0.5], ["I", "4i", 0.1627, 0, 0.3015], ["I", "4i", 0.3914, 0, 0.0642]], "relaxed_in": "r²SCAN+rVV10", "starting_structure": "a calculated one, made by putting other elements into a structure from the Materials Project or the Crystallography Open Database and relaxing it with the learned potential PET-OMat"}, "values": {"electron_mass_mₑ": 0.58, "electron_masses_by_direction_mₑ": {"along [10−1]": 0.42, "along b": 0.68, "at 22° from [101]": 0.74}, "electron_density_of_states_mass_mₑ": 0.94, "effective_density_of_conduction_states_at_300_K_per_cm3": 2.3e+19, "conduction_bottom_at": "zone-boundary point k = (0.5, 0.5, 0)", "distance_to_the_next_conduction_band_eV": 0.51, "hole_mass_mₑ": 0.73, "hole_masses_by_direction_mₑ": {"along b": 0.61, "at 15° from [101]": 0.68, "at 6° from [10−1]": 0.98}, "hole_density_of_states_mass_mₑ": 0.69, "effective_density_of_valence_states_at_300_K_per_cm3": 1.4e+19, "valence_top_at": "zone-boundary point k = (1, 0, 0)", "distance_to_the_next_valence_band_eV": 0.35}, "ground_state": {"method": "r²SCAN+rVV10", "program": "dft", "energy_above_hull_meV_per_atom": 9, "magnetic_order": "none"}, "run_times": {"this_property": ["r²SCAN+rVV10 single point with band energies, 5 runs (10 atoms, 30 k-points): from 8 s (bands at 55 k-points) to 31 s (bands at 320 k-points) on 16 vCPUs, summing to 1.7 min.", "r²SCAN+rVV10 single point with band energies (10 atoms, 30 k-points, bands at 7 k-points): 17 s on 4 vCPUs (Intel Xeon).", "BoltzTraP2, band interpolation and Boltzmann transport (10 atoms, 4 bands, 565 irreducible k-points): 23 s on 4 vCPUs (AMD EPYC).", "Together these used 30 vCPU-minutes."]}}